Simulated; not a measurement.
{"material": "amorphous SiO₂/largely crystalline HfO₂ with an oxide layer of 75% Zr and 25% Pr", "family": "dipole layers between amorphous silica and largely crystalline hafnia", "design": {"dopant": "Pr", "codopant": "Zr", "share": 75}, "added_cations_1e14_per_cm2": {"Pr": 1.81, "Zr": 5.44}, "method": "Learned potentials made this structure. NEP89 quenched the two films, and PET-MAD relaxed them, and then, with every mass set to 25 u, melted the middle of the stack at 5000 K, held it at 3200 K for 4.5 ps, cooled it to 1400 K in 9 ps and then to 100 K, and relaxed it. r²SCAN in our DFT code at 500 eV (PAW, Γ point, dipole correction) then relaxed it for up to 12 steps, towards 0.12 eV/Å. Atoms tagged 0 stayed where the potentials put them, and those tagged 2 moved as one body. The undoped stacks' and crystalline oxides' values were calculated beforehand in our DFT code, with the same PAW files. A threshold shift is the vacuum step of a blank, which is the same stack with a layer of HfO₂, less this stack's. The learned potential is poor for open 4f shells, so it melted La in place of Pr, and only the DFT relaxation tells the two apart. There Pr is trivalent, with its 4f electrons held in the core, so their levels are left out of the gap.", "check_against_measurements": "This method missed its check: for six elements, differences between mean shifts were 0.32 V off, where 0.25 was allowed and predicting no change gives 0.44. That supports a large change's direction, and not its size. The other quantities are unchecked. No measured shift was compared for Pr. No measured shift was compared for Zr.", "limits": "There is no silicon channel, gate metal or fixed charge, and the layer was put at the interface by hand. The potentials have no explicit long-range electrostatics. PET-MAD's energies favour large dipoles more than r²SCAN's do, so it probably exaggerates differences between layers. The slab's free faces can set its gap. The melt's height is fixed by an assumed volume for each oxide, which the added thickness mostly repeats.", "note": "This is one small glass. Its step scatters from glass to glass by 0.6 to 1.2 V, depending on the layer, so only the mean of many is a prediction. A state's shares are as our DFT code divides it among the atoms, and another division would give other shares.", "caution": "Some of these results are doubtful; see the notes after them.", "zero_of_the_shifts": "The blank only adds HfO₂ to HfO₂, which should shift nothing, yet its vacuum step lies 0.26 ± 0.05 V from that of the stack with no layer, for an unknown cause. So the zero of these shifts is unsure by about that much, and those from the blank were mostly more negative than the measured ones.", "threshold_shift_of_all_cells_V": {"mean": -0.261, "standard_error": 0.068, "cells": 128, "mean_from_the_stack_with_no_layer": 0.004}, "r2SCAN": {"vacuum_step_hafnia_less_silica_eV": -0.942, "slab_gap_eV": 4.204, "highest_filled_state_shares": {"O": 0.93, "Si": 0.0, "Hf": 0.05, "Pr": 0.01, "Zr": 0.02}, "lowest_empty_state_shares": {"O": 0.44, "Si": 0.01, "Hf": 0.06, "Pr": 0.02, "Zr": 0.47}, "threshold_shift_V": -0.353, "largest_force_left_eV_per_angstrom": 0.073, "dopants": {"Pr": {"effective_coordination_number": 5.22, "oxygen_bond_angstrom": 2.409, "share_of_its_oxygens_on_Si": 0.08, "share_of_its_oxygens_on_Hf": 0.85}, "Zr": {"effective_coordination_number": 4.97, "oxygen_bond_angstrom": 2.041, "share_of_its_oxygens_on_Si": 0.28, "share_of_its_oxygens_on_Hf": 0.64}}, "Si_O_Si_bridges": 44, "oxygens_on_one_Si": 8, "O_O_bonds": 0}, "structure_from_the_learned_potentials": {"cell_angstrom": [10.5, 10.5, 29.0], "elements": "O O Si O O O O Si O O O Si O O O Si O Si Si O O O O O O O Si O Si Si O O O Si O O Si O Si O Si O O O O Si O O Si O Si O O O O Si O O Si O O Si Si O O Si Si O Si Si O O O O Hf O O O O O O O O O Hf Hf O Hf Hf O O Hf O Hf O O O Hf O Hf Hf O O O O O O Hf Hf O O O Hf Hf O O Hf O Hf O O Hf O O O Hf O O O O Hf Hf O Hf O O O Hf O O O O Hf Hf Pr O O O Zr O O O O O O Zr Zr Pr O O O O O O Zr Zr Zr", "tags": "10001001100001100100101100100110101011111001100111110011100001001111001122121112221222121112211211212121222122111212121122221221111222112111212111111111111111111111111", "positions_angstrom": [[6.396, 9.031, 9.683], [10.329, 9.98, 5.258], [3.38, 1.358, 5.961], [6.757, 5.049, 8.155], [0.662, 9.112, 9.739], [6.169, 8.656, 5.458], [4.841, 9.188, 7.64], [3.493, 8.924, 11.576], [6.888, 7.644, 12.004], [3.032, 5.545, 5.033], [8.821, 7.913, 5.334], [7.364, 7.682, 6.001], [7.902, 3.769, 6.186], [8.424, 7.314, 10.017], [4.307, 2.491, 13.7], [0.332, 0.782, 6.076], [10.494, 8.426, 7.366], [4.224, 2.064, 8.942], [10.331, 9.633, 8.456], [9.469, 2.91, 8.182], [9.8, 4.169, 10.647], [4.723, 3.605, 8.782], [5.592, 5.858, 10.279], [5.343, 0.896, 9.183], [10.488, 4.592, 6.478], [1.016, 7.548, 5.067], [9.713, 2.741, 9.765], [3.54, 8.05, 5.695], [9.413, 3.357, 6.622], [5.606, 6.643, 11.711], [0.648, 2.028, 9.999], [0.295, 0.471, 7.68], [3.236, 2.014, 10.218], [10.304, 8.426, 5.736], [4.25, 7.518, 11.748], [1.853, 0.997, 5.641], [0.6, 8.168, 11.048], [9.081, 0.926, 15.365], [4.641, 5.631, 14.194], [8.857, 6.059, 12.529], [1.879, 2.432, 10.967], [9.912, 2.078, 5.754], [6.963, 6.157, 5.698], [6.658, 3.504, 10.502], [1.011, 4.79, 8.968], [3.625, 4.202, 5.799], [1.872, 6.428, 7.198], [1.879, 8.716, 11.89], [7.76, 8.45, 9.043], [3.795, 9.437, 10.064], [5.935, 4.5, 9.452], [2.004, 1.324, 14.978], [3.558, 1.579, 7.568], [3.666, 2.724, 5.11], [8.051, 3.011, 12.749], [5.079, 9.784, 9.125], [3.92, 10.009, 12.671], [4.324, 0.111, 5.494], [2.386, 6.914, 5.715], [5.187, 4.408, 6.167], [7.48, 7.823, 7.601], [8.456, 7.343, 11.668], [4.714, 9.126, 6.039], [2.556, 3.998, 7.023], [9.711, 8.439, 11.901], [0.724, 4.989, 10.519], [7.384, 2.365, 11.42], [1.849, 4.077, 11.269], [6.7, 4.818, 6.544], [1.29, 4.928, 7.434], [0.744, 6.557, 10.864], [8.776, 9.713, 8.896], [6.356, 5.677, 23.903], [1.105, 8.431, 22.142], [7.965, 0.639, 19.776], [1.097, 5.703, 21.951], [2.848, 4.152, 20.349], [8.031, 6.235, 18.903], [6.543, 1.927, 16.084], [4.609, 8.433, 22.13], [4.608, 0.458, 21.945], [6.356, 0.427, 23.898], [9.958, 4.524, 20.334], [2.853, 5.678, 23.896], [9.858, 9.551, 22.44], [8.104, 1.714, 23.535], [1.897, 1.58, 19.02], [8.104, 6.963, 23.532], [1.016, 10.254, 19.34], [4.16, 9.656, 17.574], [6.645, 8.879, 16.819], [4.605, 1.716, 23.529], [4.604, 3.182, 22.14], [5.732, 0.388, 17.206], [4.469, 4.221, 18.374], [9.855, 8.116, 23.967], [5.276, 7.22, 18.913], [7.299, 7.986, 18.559], [6.353, 8.118, 23.954], [4.629, 5.529, 19.796], [4.605, 6.968, 23.524], [6.01, 1.192, 19.124], [6.353, 2.868, 23.964], [6.941, 9.321, 19.991], [1.101, 3.179, 22.139], [9.852, 5.674, 23.903], [8.111, 8.428, 22.142], [0.48, 4.584, 16.165], [9.85, 4.298, 22.432], [9.852, 2.866, 23.96], [5.205, 10.291, 15.169], [0.085, 2.668, 17.035], [8.085, 4.388, 19.5], [2.852, 4.299, 22.432], [9.72, 10.102, 20.18], [2.859, 8.117, 23.953], [3.334, 8.247, 18.814], [9.859, 0.425, 23.911], [1.922, 1.754, 16.943], [2.894, 6.624, 19.935], [2.853, 2.867, 23.959], [2.858, 9.55, 22.428], [8.111, 0.452, 21.954], [4.606, 5.703, 21.947], [0.838, 5.232, 18.006], [1.104, 1.714, 23.531], [2.86, 0.426, 23.896], [0.955, 10.412, 17.271], [0.463, 4.011, 13.944], [9.188, 8.43, 17.569], [0.798, 8.143, 16.604], [6.355, 4.299, 22.434], [8.102, 3.174, 22.14], [1.102, 6.965, 23.531], [8.691, 2.399, 19.119], [8.934, 4.137, 15.591], [8.103, 5.702, 21.95], [1.279, 5.32, 19.842], [6.273, 4.352, 20.365], [2.861, 9.744, 20.194], [1.101, 0.456, 21.95], [1.732, 1.794, 12.421], [6.362, 9.551, 22.429], [5.443, 3.517, 16.806], [0.646, 10.452, 13.875], [7.977, 0.4, 17.7], [5.623, 5.533, 12.876], [2.855, 7.51, 16.98], [9.071, 4.402, 13.619], [0.39, 6.469, 15.688], [7.244, 3.866, 17.67], [6.472, 1.167, 11.969], [8.582, 1.831, 10.452], [9.961, 8.868, 15.059], [4.625, 7.195, 14.614], [5.165, 0.84, 13.443], [3.886, 8.671, 15.627], [3.973, 1.91, 19.863], [2.285, 3.65, 15.997], [2.047, 9.004, 15.06], [3.199, 5.057, 13.808], [4.121, 1.832, 17.225], [1.235, 8.323, 18.713], [5.355, 4.792, 15.372], [2.423, 3.208, 13.955], [8.503, 9.612, 16.119], [8.578, 2.334, 16.855]]}, "structure_after_r2SCAN": {"cell_angstrom": [10.5, 10.5, 29.0], "elements": "O O Si O O O O Si O O O Si O O O Si O Si Si O O O O O O O Si O Si Si O O O Si O O Si O Si O Si O O O O Si O O Si O Si O O O O Si O O Si O O Si Si O O Si Si O Si Si O O O O Hf O O O O O O O O O Hf Hf O Hf Hf O O Hf O Hf O O O Hf O Hf Hf O O O O O O Hf Hf O O O Hf Hf O O Hf O Hf O O Hf O O O Hf O O O O Hf Hf O Hf O O O Hf O O O O Hf Hf Pr O O O Zr O O O O O O Zr Zr Pr O O O O O O Zr Zr Zr", "tags": "10001001100001100100101100100110101011111001100111110011100001001111001122121112221222121112211211212121222122111212121122221221111222112111212111111111111111111111111", "positions_angstrom": [[6.388, 9.044, 9.679], [10.329, 9.98, 5.258], [3.38, 1.358, 5.961], [6.757, 5.049, 8.155], [0.659, 9.12, 9.74], [6.169, 8.656, 5.458], [4.841, 9.188, 7.64], [3.485, 8.965, 11.582], [6.877, 7.673, 11.999], [3.032, 5.545, 5.033], [8.821, 7.913, 5.334], [7.364, 7.682, 6.001], [7.902, 3.769, 6.186], [8.415, 7.334, 10.01], [4.252, 2.538, 13.721], [0.332, 0.782, 6.076], [10.494, 8.426, 7.366], [4.208, 2.07, 8.951], [10.331, 9.633, 8.456], [9.469, 2.91, 8.182], [9.776, 4.207, 10.605], [4.723, 3.605, 8.782], [5.586, 5.876, 10.279], [5.329, 0.905, 9.191], [10.488, 4.592, 6.478], [1.016, 7.548, 5.067], [9.692, 2.762, 9.771], [3.54, 8.05, 5.695], [9.413, 3.357, 6.622], [5.589, 6.672, 11.709], [0.622, 2.04, 10.009], [0.295, 0.471, 7.68], [3.207, 2.037, 10.218], [10.304, 8.426, 5.736], [4.235, 7.552, 11.738], [1.853, 0.997, 5.641], [0.598, 8.192, 11.061], [9.04, 0.963, 15.366], [4.596, 5.678, 14.202], [8.852, 6.097, 12.517], [1.85, 2.442, 10.983], [9.912, 2.078, 5.754], [6.963, 6.157, 5.698], [6.644, 3.523, 10.51], [1.031, 4.803, 8.969], [3.625, 4.202, 5.799], [1.872, 6.428, 7.198], [1.869, 8.76, 11.904], [7.751, 8.467, 9.038], [3.775, 9.455, 10.056], [5.927, 4.513, 9.457], [1.937, 1.403, 15.019], [3.558, 1.579, 7.568], [3.666, 2.724, 5.11], [8.048, 3.09, 12.75], [5.067, 9.793, 9.126], [3.936, 10.057, 12.658], [4.324, 0.111, 5.494], [2.386, 6.914, 5.715], [5.187, 4.408, 6.167], [7.48, 7.823, 7.601], [8.444, 7.374, 11.657], [4.714, 9.126, 6.039], [2.556, 3.998, 7.023], [9.699, 8.474, 11.893], [0.707, 5.011, 10.514], [7.373, 2.404, 11.447], [1.813, 4.086, 11.28], [6.7, 4.818, 6.544], [1.29, 4.928, 7.434], [0.737, 6.581, 10.864], [8.772, 9.725, 8.879], [6.268, 5.68, 23.927], [1.018, 8.434, 22.167], [7.906, 0.662, 19.794], [1.009, 5.707, 21.975], [2.78, 4.146, 20.368], [7.932, 6.247, 18.931], [6.463, 1.962, 16.087], [4.521, 8.436, 22.155], [4.52, 0.461, 21.97], [6.268, 0.43, 23.923], [9.865, 4.528, 20.364], [2.765, 5.682, 23.921], [9.77, 9.554, 22.464], [8.016, 1.717, 23.56], [1.836, 1.625, 19.055], [8.016, 6.966, 23.557], [0.945, 10.307, 19.368], [4.086, 9.682, 17.603], [6.562, 8.922, 16.84], [4.518, 1.719, 23.554], [4.516, 3.185, 22.164], [5.656, 0.428, 17.238], [4.399, 4.291, 18.365], [9.767, 8.119, 23.992], [5.187, 7.255, 18.962], [7.204, 7.998, 18.565], [6.265, 8.121, 23.979], [4.539, 5.552, 19.819], [4.517, 6.971, 23.548], [5.95, 1.211, 19.16], [6.265, 2.871, 23.988], [6.888, 9.335, 19.988], [1.013, 3.182, 22.164], [9.764, 5.677, 23.927], [8.023, 8.431, 22.166], [0.428, 4.648, 16.209], [9.763, 4.301, 22.457], [9.764, 2.869, 23.984], [5.092, 10.34, 15.211], [0.014, 2.734, 17.064], [7.987, 4.405, 19.53], [2.764, 4.302, 22.457], [9.649, 10.123, 20.199], [2.771, 8.121, 23.978], [3.248, 8.272, 18.833], [9.771, 0.429, 23.936], [1.846, 1.811, 16.994], [2.789, 6.625, 19.921], [2.765, 2.87, 23.984], [2.77, 9.554, 22.453], [8.023, 0.455, 21.979], [4.518, 5.706, 21.971], [0.722, 5.32, 18.041], [1.016, 1.718, 23.556], [2.772, 0.43, 23.921], [0.847, 10.493, 17.301], [0.409, 4.043, 13.967], [9.098, 8.452, 17.57], [0.716, 8.18, 16.607], [6.267, 4.302, 22.458], [8.014, 3.178, 22.164], [1.014, 6.968, 23.556], [8.621, 2.423, 19.141], [8.877, 4.207, 15.64], [8.015, 5.705, 21.975], [1.191, 5.306, 19.876], [6.17, 4.347, 20.386], [2.79, 9.772, 20.221], [1.013, 0.459, 21.975], [1.689, 1.802, 12.437], [6.274, 9.554, 22.453], [5.359, 3.554, 16.81], [0.566, 10.525, 13.929], [7.912, 0.444, 17.709], [5.59, 5.579, 12.889], [2.783, 7.544, 16.99], [9.027, 4.479, 13.678], [0.32, 6.515, 15.67], [7.157, 3.878, 17.69], [6.466, 1.215, 12.028], [8.566, 1.855, 10.475], [9.886, 8.905, 15.074], [4.566, 7.245, 14.613], [5.137, 0.899, 13.5], [3.808, 8.708, 15.654], [3.919, 1.933, 19.919], [2.233, 3.717, 16.036], [1.973, 9.083, 15.091], [3.16, 5.088, 13.813], [4.055, 1.873, 17.281], [1.164, 8.396, 18.708], [5.314, 4.85, 15.386], [2.361, 3.253, 13.99], [8.426, 9.65, 16.128], [8.512, 2.374, 16.881]]}, "notes_on_the_results": {"known_limit": "Where our DFT code holds a lanthanide's 4f shell in the core, it uses pslibrary's PAW files with an added f projector. That projector was set by agreement with VASP, so a repeat in VASP isn't wholly independent. "}, "run_times": ["melt and quench of 2 cells with the learned potential PET-MAD, 64 runs (167 atoms): 2,138 to 7,939 s each on 4 vCPUs (AMD EPYC, Intel Xeon).", "r²SCAN relaxation in our DFT code, 128 runs (167 atoms): 136 to 1,283 s each on 16 vCPUs (AMD EPYC, Intel Xeon).", "HSE06 single point in our DFT code, 4 runs (167 atoms): 531 to 1,352 s each on 16 vCPUs (AMD EPYC, Intel Xeon)."]}